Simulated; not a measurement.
{"step": "AlH(EtCp)* → Al(EtCp)* + H*", "abbreviations": {"EtCp": "ethylcyclopentadienyl, C7H9"}, "face": "CoAl(110)", "about": "Part of a network of reactions for the thermal atomic layer deposition of CoAl on itself. The slab was cut from the crystal at rev-vdW-DF2's lattice (a = 2.839 Å), and is 6.2 Å thick, with its lowest 50% of atoms held and Al and Co outermost. It's the face that NiAl and RhAl have lowest in rev-vdW-DF2, and its surface energy is 5% above that of CoAl's own lowest, (210), at the middle of the film's range of chemical potentials. In rev-vdW-DF2's tests of this slab with Cl, CO and an adatom, a finer k-mesh than the energies' moved an energy of adsorption by up to 0.02 eV (0.8%), a wider cell (where the site was the same) by 0.006 eV (0.3%), and more held layers by 0.04 eV (1.9%), where the percentages are of those energies' mean size. The clean slab has no moment in rev-vdW-DF2, but r²SCAN+rVV10 has a magnetic state that is 41 meV an atom lower, which isn't used.", "method": "Plane-wave PAW DFT in our DFT code. rev-vdW-DF2 made the structures and vibrations, from starts that learned potentials proposed, and r²SCAN+rVV10, optB88-vdW and RPBE are single points on those structures. optB88-vdW is close kin to rev-vdW-DF2, so their agreement shows little, and RPBE has no dispersion, so it binds large fragments too weakly. A star marks what is adsorbed. Each fragment is alone in its cell on a clean face, where a film that grows is crowded and rough. Energies are electronic, with no zero-point energy unless they say so. The slab is Al32Co32, with its lowest 32 atoms held, in a cell of 0.91 nm² by 22.5 Å, with a dipole correction. Its k-mesh is 2×2 shifted for structures and 3×3 shifted for energies, which are extrapolated from a Gaussian smearing of 0.2 eV. Each energy had a search for lower electronic states. rev-vdW-DF2's also tested for a magnet, and the other methods have spin only where it found one. Wavenumbers are with the slab held still, so by the reduced mass the stretch of a bond to one of its atoms is too low, by up to about half where that atom is much the lighter. Reactants and products are each at their lowest found, and apart, from runs that aren't among those timed here. Atoms count as bonded within 1.22 times the sum of their covalent radii plus 0.1 Å, and hollows of different stacking aren't told apart.", "search": "The learned potential PET-MAD began 18 scans and 40 guesses with the bonds half made, and refined the lowest, which it also tried at 24 other places. Another learned potential climbed from 32 copies of the lowest tops. DFT tried 1 of the lowest paths, and a lower one may exist. Moves between sites and conformers are taken to be faster than the step. One calculator jumped between all these structures, which is the likely cause of any warning on its trajectory's energy.", "known_errors": ["Against 15 barriers of small molecules on Ru, Rh, Ir and NiAl, derived from measurements (three are those of functionals that match molecular beams, one of them RPBE), the mean absolute error was 0.41 eV (46% of the mean size) in rev-vdW-DF2, 0.50 (55%) in r²SCAN+rVV10, 0.35 (39%) in optB88-vdW and 0.16 (18%) in RPBE. On average rev-vdW-DF2 put the 7 from the gas 0.56 eV (77%) too low, the 5 splittings on the surface 0.29 eV (31%) too low and the 3 recombinations 0.28 eV (22%) too high. In rev-vdW-DF2, 29 differences between them of over 0.2 eV (0.87 on average) were 58% off, and 86% had the right sign. So rev-vdW-DF2 missed our pass mark (0.2 eV and 25%, with differences under 50% off and 85% right in sign). RPBE met it. Trends between faces are barely tested. No measured case had a halogen, a precursor or a large ligand, or was on Mo or a silicide.", "In all 26 whole reactions that were checked against tabulated enthalpies (of metal halides, carbonyls and RuO₄), all four methods put the way from the gaseous precursor to the film too far uphill, by a mean 1.6 to 1.9 eV a molecule (47% to 57% of the mean size). Their spread doesn't show this error, and how it's shared among the steps is unknown.", "A random 162 steps were searched again on PET-MAD alone, about three times as hard and from another seed. In rev-vdW-DF2 its top was over 0.1 eV lower (about 14% of a typical barrier) in 24, and that much higher in 11. Only 10 of the lower ones were converged saddles that lead to the products, and those were at most 0.5 eV lower.", "As a test of the program alone, VASP made r²SCAN+rVV10 single points on the same structures for 1099 steps of smaller fragments without spin. Its barriers differed from our DFT code's by a mean 0.004 eV (0.6% of their mean size), and by at most 0.03."], "outcome": "The top is a saddle that was converged on DFT's forces, with a negative curvature along its mode. DFT relaxations from its two sides gave the structures before and after it. Those could stop at 0.05 eV/Å, so either may be a shelf and no true minimum.", "top_above_the_reactants_eV": {"rev-vdW-DF2": 0.02, "r²SCAN+rVV10": 0.02, "optB88-vdW": 0.03, "RPBE": 0.03, "range": "0.01 eV, of values near zero (0.01 eV without RPBE)"}, "reaction_energy_eV": {"rev-vdW-DF2": -0.58, "r²SCAN+rVV10": -0.47, "optB88-vdW": -0.77, "RPBE": -1.52, "range": "1.05 eV, 126% of their mean size (0.30 eV without RPBE)", "signs": "agree"}, "rates": {"about": "By transition-state theory, at kT/h over the highest in free energy of the top and the two sides, with no tunnelling, diffusion or count of equivalent paths. Where two fragments meet, a constant is per site, and is to be multiplied by both coverages. The adsorbate's atoms vibrate harmonically on a rigid slab, with imaginary modes and those under 50 cm⁻¹ raised to that, which understates the entropy of what is loosely bound.", "°C": [200, 300, 400], "forward": {"rev-vdW-DF2_zero_point_change_to_the_top_eV": -0.03, "rev-vdW-DF2_prefactor_over_the_top_at_300_°C_per_s": "6.8e+12", "log10_rate_constant_per_s": {"rev-vdW-DF2": [12.9, 12.9, 13.0], "r²SCAN+rVV10": [12.8, 12.9, 12.9], "optB88-vdW": [12.8, 12.8, 12.9], "RPBE": [12.8, 12.8, 12.9], "range": [0.1, 0.1, 0.1], "range_without_RPBE": [0.1, 0.1, 0.1]}}, "backward": {"rev-vdW-DF2_zero_point_change_to_the_top_eV": -0.1, "rev-vdW-DF2_prefactor_over_the_top_at_300_°C_per_s": "9.0e+10", "log10_rate_constant_per_s": {"rev-vdW-DF2": [5.7, 6.6, 7.3], "r²SCAN+rVV10": [6.8, 7.5, 8.0], "optB88-vdW": [3.5, 4.8, 5.7], "RPBE": [-4.5, -1.8, 0.1], "range": [11.3, 9.3, 7.9], "range_without_RPBE": [3.3, 2.7, 2.3]}}}, "in_rev-vdW-DF2": {"apart": {"AlH(EtCp)*": "Al to 2 Al and 2 Co; C to 1 Co (×2); C to 1 Al and 1 Co (×2); H to 1 Co", "Al(EtCp)*": "Al to 2 Al and 2 Co", "H*": "H to 2 Co"}, "along_the_path": {"before": {"eV_against_the_top_on_the_structures_mesh": -0.01, "parting_Al1–H18_Å": 1.98, "bonded": "Al to 2 Al and 2 Co; C to 1 Co (×2); C to 1 Al and 1 Co (×2); H to 1 Co"}, "top": {"eV_against_the_top_on_the_structures_mesh": 0.0, "parting_Al1–H18_Å": 2.34, "bonded": "Al to 2 Al and 2 Co; C to 1 Co (×2); C to 1 Al and 1 Co (×2); H to 1 Co"}, "after": {"eV_against_the_top_on_the_structures_mesh": -0.14, "parting_Al1–H18_Å": 3.02, "bonded": "Al to 2 Al and 2 Co; C to 1 Co (×2); C to 1 Al and 1 Co (×2); H to 1 Al and 2 Co"}}, "at_the_top": {"bonds_to_the_slab_Å": {"Al1–Co(s)": [2.3, 2.38], "Al1–Al(s)": [2.52, 2.96], "C9–Co(s)": [2.15], "C10–Co(s)": [2.07], "C10–Al(s)": [2.52], "C12–Co(s)": [2.06], "C12–Al(s)": [2.52], "C14–Co(s)": [2.09], "H18–Co(s)": [1.55]}, "own_bonds_Å": {"C2–C6": 1.52, "C6–C9": 1.52, "C9–C10": 1.45, "C10–C12": 1.5, "C12–C14": 1.45, "Al1–C16": 2.09, "C9–C16": 1.54, "C14–C16": 1.53}, "bader_charge_e": -0.36, "bader_charges_e": {"Al1": 1.41, "C2": 0.01, "C6": 0.05, "C9": -0.15, "C10": -0.24, "C12": -0.24, "C14": -0.2, "C16": -0.63}, "work_function_eV": {"clean": 5.0, "with_it": 3.73}, "d_band_centre_of_the_bonded_atoms_when_clean_eV": -0.72, "largest_move_of_a_slab_atom_Å": 0.26, "wavenumbers_cm-1": "303i 95 100 133 152 175 208 228 256 272 314 331 346 404 450 530 545 562 618 713 749 798 832 853 897 931 947 959 976 1016 1033 1047 1083 1136 1166 1240 1251 1269 1306 1329 1340 1386 1424 1431 1704 2749 2816 2868 2902 2958 3002 3015 3024 3032", "structure_Å": "Al1 0.00 0.00 1.65; C2 0.83 -5.04 2.95; H3 1.85 -5.36 3.19; H4 0.55 -5.50 1.98; H5 0.15 -5.49 3.70; C6 0.67 -3.53 2.92; H7 -0.38 -3.28 2.70; H8 0.84 -3.15 3.95; C9 1.61 -2.72 2.03; C10 2.99 -3.11 1.86; H11 3.39 -4.01 2.34; C12 3.85 -1.88 1.83; H13 4.83 -1.89 2.32; C14 2.97 -0.73 1.91; H15 3.34 0.18 2.39; C16 1.58 -1.21 2.32; H17 1.52 -1.10 3.42; H18 -1.21 -1.93 1.13; Al(s) 1.30 -1.01 -0.26; Al(s) -2.04 1.33 -0.03; Co(s) -1.23 -1.02 -0.11; Co(s) 0.43 1.33 -0.18; Co(s) 2.08 -3.29 0.01; Al(s) 4.59 -3.34 -0.08; Co(s) 3.69 -1.01 -0.03"}}, "notes_on_the_results": {"doubts": ["AlH(EtCp)* has a ring that lies on the slab, and holds its Al by only one carbon, so it's well on the way to splitting."]}, "run_times": ["a search for a fragment's poses with the learned potential PET-MAD (82 atoms): 560 s on 16 vCPUs (AMD EPYC).", "a search for a step's saddles with the learned potential PET-MAD (82 atoms): 997 s on 16 vCPUs (Intel Xeon).", "rev-vdW-DF2 search for a saddle and its ends in our DFT code, with the learned potential PET-MAD choosing the steps (82 atoms): 162 s on 16 vCPUs (AMD EPYC).", "rev-vdW-DF2 relaxation of a slab in our DFT code (64 atoms): 17 s on 16 vCPUs (AMD EPYC).", "rev-vdW-DF2 single point on a slab in our DFT code, with a search for lower electronic states, 3 runs (64 to 82 atoms): 11 to 944 s each on 16 vCPUs (AMD EPYC, Intel Xeon).", "r²SCAN+rVV10 single point on a slab in our DFT code, with a search for lower electronic states, 2 runs (64 to 82 atoms): 62 to 260 s each on 16 vCPUs (AMD EPYC, Intel Xeon).", "optB88-vdW single point on a slab in our DFT code, with a search for lower electronic states, 2 runs (64 to 82 atoms): 23 to 48 s each on 16 vCPUs (AMD EPYC, Intel Xeon).", "RPBE single point on a slab in our DFT code, with a search for lower electronic states, 2 runs (64 to 82 atoms): 15 to 444 s each on 16 vCPUs (AMD EPYC, Intel Xeon).", "searches for saddles and their ends with a learned potential, and not DFT (82 atoms): 30 s on one shared H100.", "rev-vdW-DF2 force constants of an adsorbate by finite differences in our DFT code, 3 runs (82 atoms): 296 to 416 s each on 16 vCPUs (AMD EPYC, Intel Xeon)."]}